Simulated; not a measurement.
{"property": "migration barrier of a dopant or an impurity", "host": "BN", "host_structure": "hexagonal", "guest": "Zn", "defect": "interstitial Zn", "charge": 2, "unpaired_electrons": 0, "choice_of_charge": "A rough first look in r²SCAN tried the charges +2 and 0. This one was taken as the lowest of those over part of the gap. It needn't be the stable one at a given Fermi level.", "definition": "The highest point of the lowest path that was found on which the guest can travel without end in at least one direction, counted from the defect's lowest form (a form is a relaxed local minimum), at a fixed charge and spin. As for diffusion in equilibrium, the path needn't pass through that form, though a guest that starts there has to get out of it first. The guest may take a host atom's site while that atom stays beside it (within 3.3 Å for the lowest form, unless the path has a lower one, and about 4.7 Å on the way, or 0.3 Å more in the larger cell). It leaves out the energy to form the defect, and any trapping at others.", "method": "Plane-wave PAW DFT in our DFT code, on the host's measured lattice (Wyckoff, Crystal Structures, volume 1, 1963), with the supercell fixed and all atoms free, but for one far atom in each layer, whose two coordinates along the layer were fixed to keep the layers in register. Forms were relaxed from many starts and joined by climbing-image elastic bands, in r²SCAN at 420 eV, in 128 sites with one mean-value k-point. The search then went on from its low forms and hops in 432 sites with the Γ point. In all it took 44 relaxations and 33 bands in r²SCAN. r²SCAN's barrier is from single points on the deciding structures, at 520 eV with one mean-value k-point. HSE06's adds to each of those the change from r²SCAN to HSE06 in the 128-site cell, where both relaxed the forms and the bands. HSE06 had no search of its own. The barrier has no spin polarisation. Single points at 420 eV, with the searches' k-points, then tested the lowest form and the highest saddle against r²SCAN's triplet and, if that lay under 2.5 eV above, against a start with opposite spins. Warnings about magnetism can come from those. A charged cell has a uniform background, and no correction, which would nearly cancel in a barrier. There is no zero-point, thermal, spin–orbit or added dispersion term.", "known_errors": "Against measured barriers of interstitials, r²SCAN missed 13 in covalent semiconductors, mostly silicon, by 0.11 eV on average (at worst 0.75 too low); 5 of H, Li and He in TiO₂, SnO₂ and In₂O₃ by 0.42 eV on average (at worst 1.15 too low); and 10 loosely measured ones, most in nitrides, by 0.43 eV on average (at worst 1.15 too low). HSE06 did about as well. None was of a halogen or in HfO₂, ZrO₂ or Al₂O₃, and a measured barrier can include trapping or be along a harder direction. The search can miss a lower form or path. A second one, with other random starts and twice the effort, moved 3 of 97 barriers by over 0.1 eV. VASP, on the same structures, came within 0.02 eV of 18 r²SCAN barriers of closed-shell defects in hosts with a gap, on average, and 0.11 at worst.", "migration_barrier_eV": {"r2SCAN": 0.31, "HSE06": 0.35}, "r2SCAN_barrier_is_for_travel": "within the (0 0 1) plane", "directions": {"about": "These are r²SCAN's as relaxed, and those by extent count from form A. Directions and planes are in the conventional cell, and stand for their equivalents, which together may span more dimensions than one path does. All but the lowest had a lighter search, and so are upper bounds.", "r2SCAN_barriers_by_extent_of_travel_eV": {"within the (0 0 1) plane": 0.31}}, "path": {"about": "Structures and energies here are r²SCAN's as relaxed, before the final single points, and energies count from form A. A letter stands for all of a form's copies by symmetry, and a hop may be taken either way. Up to five of the lowest forms are listed, with those on the path. Other atoms than those named may lie well off their sites.", "forms": {"A": {"r2SCAN_energy_eV": 0.0, "is": "Zn between the sites. Nearest to the guest are 6 N at 2.25 to 2.26 Å and at least 6 B at 2.37 Å."}, "B": {"r2SCAN_energy_eV": 6.16, "is": "Zn between the sites, with a displaced B atom 3.2 Å from it. Nearest to the guest are 2 N at 1.84 to 1.86 Å, 1 N at 2.09 Å and 1 N at 2.29 Å."}}, "hops": [{"hop": 1, "between": ["A", "A"], "largest_moves": "Zn by 2.5 Å", "r2SCAN_energies_along_it_eV": [0.0, 0.06, 0.24, 0.31, 0.24, 0.06, 0.0], "is_the_highest": true}], "a_sequence_of_hops_that_repeats": [1], "at_the_highest_saddle": "Nearest to the guest are 1 N at 1.92 Å, 1 B at 2.03 Å and 3 N at 2.12 to 2.32 Å."}, "r2SCAN_as_relaxed_by_sites_in_the_supercell_eV": {"128": 0.3, "432": 0.32, "128, for the larger cell's form and saddle": 0.3}, "structures": {"about": "The cells are the host's measured ones. The atoms are those within 4.5 Å of the guest, in Å from it, as r²SCAN relaxed them. The saddle needn't lie beside the lowest form.", "space_group": "P6_3/mmc (194)", "conventional_cell_ang": [[2.504, 0.0, 0.0], [-1.252, 2.169, 0.0], [0.0, 0.0, 6.661]], "supercell_ang": [[15.024, 0.0, 0.0], [-7.512, 13.011, 0.0], [0.0, 0.0, 19.983]], "lowest_form": ["Zn 0.00 0.00 0.00", "N 0.00 1.44 1.73", "N -1.25 0.72 -1.73", "N 1.25 0.72 -1.73", "N 1.25 -0.72 1.73", "N 0.00 -1.44 -1.73", "N -1.25 -0.72 1.73", "B 0.00 1.48 -1.85", "B 1.29 0.74 1.85", "B -1.29 0.74 1.85", "B -1.29 -0.75 -1.85", "B 1.29 -0.75 -1.85", "B 0.00 -1.49 1.85", "B 0.00 2.92 1.70", "B -2.53 1.46 -1.70", "B 2.53 1.46 -1.71", "B 2.53 -1.47 1.70", "B -2.53 -1.47 1.71", "B 0.00 -2.93 -1.71", "N 0.00 2.90 -1.79", "N 2.51 1.45 1.79", "N -2.51 1.45 1.79", "N -2.51 -1.46 -1.78", "N 2.51 -1.45 -1.79", "N 0.00 -2.91 1.78", "N 1.25 3.61 1.69", "N -1.25 3.61 1.69", "N -2.50 2.89 -1.69", "N 2.51 2.89 -1.69", "N -3.76 0.72 -1.69", "N 3.76 -0.73 1.69", "N 3.76 0.72 -1.69", "N -3.76 -0.73 1.69", "N 2.50 -2.90 1.69", "N -2.51 -2.90 1.69", "N -1.25 -3.62 -1.69", "N 1.25 -3.62 -1.69", "B 2.51 2.90 1.73", "B -1.26 3.62 -1.73", "B 1.26 3.62 -1.73", "B -2.51 2.90 1.73", "B 3.77 0.72 1.73", "B -3.77 0.72 1.73", "B -3.77 -0.73 -1.73", "B 3.77 -0.73 -1.73", "B 1.26 -3.63 1.73", "B -2.51 -2.91 -1.73", "B 2.51 -2.91 -1.73", "B -1.26 -3.63 1.73"], "highest_saddle": ["Zn 0.00 0.00 0.00", "N -0.15 0.09 1.91", "B -0.17 0.10 -2.02", "N 1.09 -0.63 -1.71", "N -0.15 1.53 -1.73", "N -1.40 -0.63 -1.73", "B 1.15 -0.66 2.04", "B -0.16 1.59 2.00", "B -1.45 -0.66 2.00", "B 2.38 0.10 -1.67", "B 1.10 -2.12 -1.67", "B 1.12 2.28 -1.67", "B -1.41 -2.11 -1.67", "N 2.36 0.09 1.97", "N 1.10 -2.09 1.97", "B -1.43 2.28 -1.66", "B -2.69 0.10 -1.66", "N 1.10 2.26 1.94", "N -1.41 -2.09 1.94", "N 2.35 1.54 -1.63", "N -0.16 -2.81 -1.63", "N -1.41 2.26 1.94", "N -2.66 0.09 1.94", "B 2.36 1.54 1.95", "B -0.15 -2.82 1.95", "N -2.66 1.54 -1.62", "B -2.67 1.54 1.94", "N 3.60 -0.63 -1.58", "N 2.35 -2.80 -1.58", "B 3.62 -0.64 1.91", "B 2.37 -2.82 1.91", "N 1.10 3.70 -1.58", "N -2.66 -2.80 -1.58", "N -1.41 3.70 -1.57", "N -3.91 -0.63 -1.57", "B 1.10 3.72 1.90", "B -2.67 -2.82 1.90", "B -1.41 3.72 1.90", "B -3.93 -0.64 1.90", "B 3.61 -2.08 -1.57"]}, "warnings_in_any_run_including_those_set_aside": {"cutoff_below_recommended": "The cutoff of 420 eV is below the recommended 500 eV.", "neb_end_point": "The last end point has a residual force of 0.559 eV/Å, so the barrier from this end point is underestimated.", "lost_moment": "An atom or the cell lost its initial magnetic moment."}, "run_times": ["a first look at one charge, with several r²SCAN relaxations side by side, in our DFT code (129 atoms): 154 s on 16 vCPUs (AMD EPYC).", "a stretch of the search, which is many r²SCAN relaxations and elastic bands, in our DFT code, 2 runs (129 to 433 atoms): 1,559 to 2,969 s each on 16 vCPUs (AMD EPYC).", "r²SCAN single point, in our DFT code, 2 runs (129 atoms): 20 to 24 s each on 16 vCPUs (AMD EPYC).", "r²SCAN single point, at the higher cutoff and on the finer mesh, in our DFT code, 2 runs (433 atoms): 90 to 114 s each on 16 vCPUs (AMD EPYC).", "relaxations in r²SCAN and then in HSE06, in our DFT code (129 atoms): 70 s on 16 vCPUs (AMD EPYC).", "elastic bands in r²SCAN and then in HSE06, with their ends' relaxations, in our DFT code (129 atoms): 335 s on 16 vCPUs (AMD EPYC).", "HSE06 single point, in our DFT code (129 atoms): 52 s on 16 vCPUs (AMD EPYC).", "r²SCAN single points that test a closed shell against spin-polarised states, in our DFT code, 3 runs (129 to 433 atoms): 50 to 327 s each on 16 vCPUs (AMD EPYC)."]}